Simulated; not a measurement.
{"formula": "C7H4O2ClF", "space_group": "P-1", "property": "band gap under pressure", "method": {"name": "r²SCAN+rVV10, from cells of slightly less and more volume with the shape and atoms relaxed, at 0 K", "program": "dft", "known_error": "In our tests of r²SCAN on nine mostly stiff crystals without moments, the gap's dE/d ln V was on average 1.0 eV from the measured one and its dE/dP 7 meV per GPa, though a soft crystal's error per GPa can be many times that."}, "notes": ["Its molecules, chains or layers are only weakly bound to one another, so the modulus, and any slope per GPa, is rough.", "The remaining notes are on the crystal's structure and ground state.", "In a crystal of molecules, the gap in r²SCAN+rVV10 was typically 35 to 45% narrower than by G₀W₀ in our tests."], "structure": {"cell": {"a": 3.646, "b": 7.672, "c": 11.869, "alpha": 77.06, "beta": 86.29, "gamma": 77.33}, "sites": [["C", "2i", 0.0058, 0.0685, 0.2301], ["C", "2i", 0.0338, 0.3009, 0.7023], ["C", "2i", 0.1245, 0.7629, 0.1891], ["C", "2i", 0.1402, 0.0027, 0.6633], ["C", "2i", 0.1389, 0.9489, 0.1581], ["C", "2i", 0.1625, 0.1842, 0.6276], ["C", "2i", 0.2793, 0.6454, 0.107], ["H", "2i", 0.0162, 0.2121, 0.2056], ["H", "2i", 0.2821, 0.2335, 0.5439], ["H", "2i", 0.2591, 0, 0.0748], ["H", "2i", 0.4347, 0.3618, 0.0338], ["O", "2i", 0.2453, 0.4859, 0.1188], ["O", "2i", 0.4605, 0.727, 0.018], ["Cl", "2i", 0.0866, 0.5233, 0.6534], ["F", "2i", 0.2707, 0.8909, 0.5907]], "relaxed_in": "r²SCAN+rVV10", "starting_structure": "a measured one from the Crystallography Open Database"}, "values": {"gap_slope_with_pressure_meV_per_GPa": -131, "gap_slope_with_log_volume_eV": 1.85, "least_direct_gap_slope_with_log_volume_eV": 1.88, "hydrostatic_bulk_modulus_GPa": 14.1}, "ground_state": {"method": "r²SCAN+rVV10", "program": "dft", "energy_above_hull_meV_per_atom": 231, "band_gap_eV": 3.53, "magnetic_order": "none"}, "notes_on_the_results": {"notes": ["With 2% less and more volume (steps of 0.02 in ln V), and the shape and atoms relaxed, the pressure changes by +0.31 and −0.26 GPa, which is a bulk modulus of 14.1 GPa. Each 1% of volume changes a by 0.52%, b by 0.20% and c by 0.30%, and the angles too.", "The r²SCAN+rVV10 gap changes by −38 meV when squeezed and by +36 meV when stretched, so dE/d ln V is 1.85 eV and dE/dP is −131.5 meV per GPa.", "The least direct gap changes by −39 meV when squeezed and by +37 meV when stretched, so its dE/d ln V is 1.88 eV and its dE/dP is −133.5 meV per GPa."]}, "run_times": {"this_property": ["r²SCAN+rVV10 relaxation in a fixed cell, 11 runs (30 atoms, 150 k-points): from 12 s (1 step) to 1.7 min (8 steps) on 16 vCPUs, summing to 9.2 min.", "r²SCAN+rVV10 single point with band energies, 3 runs (30 atoms, 36 k-points): from 6 s to 10 s (both of those: bands at 37 k-points) on 16 vCPUs, summing to 26 s.", "Together these used 2.6 vCPU-hours."]}}